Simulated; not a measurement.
{"formula": "La4Co3MnO12", "space_group": "P-1", "property": "lattice thermal conductivity", "of": {"temperature_K": 300}, "method": {"name": "the phonons' Boltzmann equation with three-phonon, four-phonon and isotope scattering but none by spins, and wave-like tunnelling between branches, on forces from r²SCAN+U", "program": "The DFT code, phono3py 4.13 and FourPhonon 1.3, with our own scripts for the force constants", "known_error": "In our test of r²SCAN near 300 K on 44 crystals that are bonded in three dimensions, it lay typically 13% above single crystals' measured values and 50% above polycrystals', and one in ten was off by a factor of 2. None of those was a metal or a magnet, or held hydrogen."}, "notes": ["The crystal is taken as perfectly ordered, and any mixing of its elements on one kind of site, as in a solid solution, would usually lower the conductivity, and greatly if their masses differ widely.", "The conductivity is a mean over directions, for the perfect lattice as it is at 0 K, whether or not that survives to this temperature.", "The force constants were fitted to the forces in 142 randomly displaced supercells, with Born charges found by perturbation theory with PBEsol+U, on the crystal as relaxed in that, with a U of 3.32 eV on Co and 3.9 eV on Mn.", "The forces are those of the ferromagnetic state that was calculated, at 0 K. Heat that the spins carry is left out, and so is their scattering of phonons. That scattering would lower the lattice's part, above all where the spins are disordered. In our test at 300 K, MnF₂, MnO and MnTe, and NiO and Fe₂O₃ with a U, came out at 0.7 to 1.4 times their measured conductivities, but Cr₂O₃ at 3.4 times.", "The strongest bonds set the cubic forces' share, which says little of a loosely held atom.", "The carriers' medians are weighted by the heat that each mode carries, and that of the free path needn't be the product of the other two. These medians follow whichever modes still carry the heat, so more scattering can raise them.", "Branches are counted from the lowest at each wavevector.", "The phonons' mesh has 315 wavevectors, and a listed mode's share of the heat is that of all its equivalent wavevectors together. The modes nearest Γ also stand for the longer waves that the mesh misses, so their shares, and those of the lowest frequencies, depend on the mesh.", "Tunnelling between branches is in the conductivity, and is left out of the shares of the heat and of the medians.", "An element's sites are numbered in the order in which the structure lists them.", "The heat capacity and the diffusivity too are the vibrations' alone.", "Wavevectors q are in the reciprocal axes of the conventional cell.", "The remaining notes are on the crystal's structure and ground state.", "In our tests on oxides, the gap in r²SCAN with a U missed measured ones by 0.5 eV on average, and was about as often too wide as too narrow.", "r²SCAN+U can choose the wrong magnetic order, or give one to a crystal that really has none."], "caution": "Some of these results are doubtful; see the notes after them.", "values": {"conductivity_W_per_m_K": 3.9, "conductivity_by_axis_W_per_m_K": {"a": 4.4, "b": 3.9, "c": 3.3}, "isotopically_pure_conductivity_W_per_m_K": 3.9, "conductivity_in_100_nm_grains_W_per_m_K": 3.0, "conductivity_by_axis_within_one_100_nm_grain_W_per_m_K": {"a": 3.2, "b": 3.1, "c": 2.6}, "frequency_below_which_heat_is_carried_in_100_nm_grains_cm-1": {"50%": 73, "90%": 360}, "percent_of_heat_by_the_lowest_three_branches_in_100_nm_grains": 56, "lattice_thermal_diffusivity_mm2_per_s": 1.3, "isochoric_heat_capacity_MJ_per_m3_K": 2.88, "heat_carriers": {"median_free_path_nm": 23, "median_speed_km_per_s": 2.8, "median_lifetime_ps": 8.1, "percent_of_heat_capacity_that_carries_half_the_heat": 0.7}, "frequency_below_which_heat_is_carried_cm-1": {"50%": 60, "90%": 268}, "percent_of_heat_by_frequency_cm-1": {"0 to 50": 36, "50 to 100": 37, "100 to 150": 6, "150 to 200": 5, "200 to 250": 6, "250 to 300": 2, "300 to 350": 1, "350 to 400": 1, "400 to 450": 2, "over 450": 4}, "percent_of_heat_by_branch": {"1": 22, "2": 28, "3": 16, "4": 3, "5": 2, "6": 3, "7 to 60": 25}, "modes_that_carry_the_most_heat": [{"branch": 3, "at": "q = (1/7, 0, 0)", "equivalent_wavevectors": 2, "frequency_cm-1": 54, "speed_km_per_s": 5.9, "lifetime_ps": 25, "percent_of_heat": 6.0}, {"branch": 2, "at": "q = (0, 0, 1/5)", "equivalent_wavevectors": 2, "frequency_cm-1": 30, "speed_km_per_s": 3.3, "lifetime_ps": 40, "percent_of_heat": 3.1}, {"branch": 2, "at": "q = (1/7, 0, 0)", "equivalent_wavevectors": 2, "frequency_cm-1": 30, "speed_km_per_s": 3.3, "lifetime_ps": 33, "percent_of_heat": 2.5}, {"branch": 2, "at": "q = (0, 1/9, 0)", "equivalent_wavevectors": 2, "frequency_cm-1": 22, "speed_km_per_s": 3.2, "lifetime_ps": 47, "percent_of_heat": 2.4}, {"branch": 3, "at": "q = (0, 1/9, 0)", "equivalent_wavevectors": 2, "frequency_cm-1": 38, "speed_km_per_s": 5.2, "lifetime_ps": 18, "percent_of_heat": 2.4}, {"branch": 1, "at": "q = (0, 1/9, 0)", "equivalent_wavevectors": 2, "frequency_cm-1": 21, "speed_km_per_s": 3.2, "lifetime_ps": 41, "percent_of_heat": 2.0}, {"branch": 1, "at": "q = (1/7, 0, 0)", "equivalent_wavevectors": 2, "frequency_cm-1": 28, "speed_km_per_s": 3.1, "lifetime_ps": 28, "percent_of_heat": 1.9}, {"branch": 3, "at": "q = (0, 0, 1/5)", "equivalent_wavevectors": 2, "frequency_cm-1": 49, "speed_km_per_s": 4.9, "lifetime_ps": 8.9, "percent_of_heat": 1.5}], "heat_capacity_weighted_anharmonic_linewidth_percent_of_frequency": 2.7, "cubic_forces_at_classical_thermal_displacements_percent_of_harmonic": 15, "four_phonon_percent_of_heat_carrying_phonons_scattering": 5, "tunnelling_percent_of_conductivity": 15}, "structure": {"cell": {"a": 5.512, "b": 5.493, "c": 7.739, "alpha": 89.95, "beta": 89.69, "gamma": 89.82}, "sites": [["La", "2i", 0.0053, 0.5258, 0.7526], ["La", "2i", 0.4949, 0.0248, 0.7513], ["Co", "1a", 0, 0, 0], ["Co", "1b", 0, 0, 0.5], ["Co", "1e", 0.5, 0.5, 0], ["Mn", "1h", 0.5, 0.5, 0.5], ["O", "2i", 0.0665, 0.006, 0.243], ["O", "2i", 0.2211, 0.2664, 0.9644], ["O", "2i", 0.2322, 0.2861, 0.5357], ["O", "2i", 0.2644, 0.7778, 0.9646], ["O", "2i", 0.2884, 0.7705, 0.5374], ["O", "2i", 0.4322, 0.5093, 0.2581]], "relaxed_in": "r²SCAN+U (U = 2.3 eV on Co and 1.7 eV on Mn)", "starting_structure": "a guess, made by putting other elements into another crystal's structure, and relaxing or resizing it with learned potentials"}, "ground_state": {"method": "r²SCAN+U", "program": "dft", "energy_above_hull_meV_per_atom": 3, "magnetic_order": "ferromagnetic"}, "notes_on_the_results": {"notes": ["Those differ slightly, which adds to the error of any difference between the runs, and can by itself fail a check.", "The conductivity would be 5% higher without four-phonon scattering, and 2% lower in the relaxation-time approximation.", "Our own correction for the longest sound waves, which phono3py's mesh samples poorly, gives 14% of the conductivity.", "The grains' walls are taken to scatter every phonon. The conductivity in grains includes 0.57 W/(m K) of tunnelling, which was calculated again with the walls' scattering added to the modes' widths. The values by axis within one grain include tunnelling.", "Tunnelling isn't calculated again for the mean values without four-phonon scattering and with one isotope of each element, but is held at 0.57 W/(m K).", "By the fitted force constants, the lowest optical mode at Γ is 67 cm⁻¹, moving the atoms mostly along b, with 79% of its kinetic energy on La (43% on La1 and 36% on La2) and 21% on O; and the lowest mode of the waves that double the cell, at q = (0, 0, 1/2), is 48 cm⁻¹, moving the atoms mostly along b, with 74% of its kinetic energy on La (40% on La1 and 33% on La2) and 19% on O. A mode can be low because its atoms are heavy, so these shares needn't show which atom is held most loosely.", "A separate calculation of its harmonic spectrum, by frozen waves, found no imaginary mode at its own wavevectors."]}, "run_times": {"this_property": ["Drawing of randomly displaced supercells: 5 s on 4 vCPUs (AMD EPYC).", "r²SCAN+U single point, 143 runs (spin-polarised): from 99 s (60 atoms, 30 k-points) to 50 min (100 atoms, 30 k-points) on 16 vCPUs, summing to 28 h.", "r²SCAN+U single point, with its SCF unconverged, 3 runs (spin-polarised): from 51 min to 94 min (both of those: 100 atoms, 18 k-points) on 16 vCPUs (Intel Xeon), summing to 3.3 h.", "r²SCAN+U single point, 3 runs (spin-polarised): from 87 min (100 atoms, 18 k-points) to 2.0 h (80 atoms, 24 k-points) on 32 vCPUs, summing to 5.0 h.", "PBEsol+U single point, 4 runs (20 atoms, spin-polarised): from 15 s (24 k-points, light settings) to 42 s (36 k-points) on 4 vCPUs (Intel Xeon), summing to 1.9 min.", "PBEsol+U single point, 2 runs (20 atoms, spin-polarised): 41 s (192 k-points) and 65 s (180 k-points) on 16 vCPUs (Intel Xeon).", "PBEsol+U search for the lowest filling of the orbitals, 2 runs (20 atoms, 12 k-points, spin-polarised, light settings): 22 s to 4.7 min each on 4 vCPUs (Intel Xeon).", "PBEsol+U relaxation (20 atoms, 90 k-points, spin-polarised, 7 steps): 29 s on 16 vCPUs (AMD EPYC).", "PBEsol+U single point with band energies, 2 runs (20 atoms, 180 k-points, spin-polarised): 55 s (bands at 276 k-points) and 64 s (bands at 53 k-points) on 16 vCPUs.", "PBEsol+U DFPT permittivity and Born charges with their ground state (20 atoms, 180 k-points, 680-point k-mesh for the density and further k-points of its own for the field's response, spin-polarised): 39 min on 32 vCPUs (AMD EPYC).", "phono3py and FourPhonon, phonon Boltzmann transport with three-phonon scattering and randomly sampled four-phonon processes, after a fit of force constants to given forces (20 atoms, 315 three-phonon q-points): 19 min on 16 vCPUs (AMD EPYC).", "Together these used 681 vCPU-hours."]}}